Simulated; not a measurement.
{"formula": "Ru2NbIn", "space_group": "P4/mmm", "property": "plasma frequency and Fermi velocity", "method": {"name": "r²SCAN", "program": "The DFT code and BoltzTraP2 26.3.1", "known_error": "In our tests on 28 metals, its plasma frequencies missed the measured ones by 13% in the median and were mostly too high, most of all in the magnets Fe and FeSn, at 1.7 and 2.6 times the measured."}, "notes": ["BoltzTraP2 interpolated the bands from 1800 irreducible k-points. The sums over the Fermi surface are at 300 K, without spin–orbit coupling. The plasma frequency is Drude's, unscreened. All electrons are taken to have one mean free path λ, which isn't calculated. Correlations that make electrons heavier are left out."], "values": {"plasma_frequency_eV": 2.16, "rms_fermi_velocity_1e5_m_per_s": 2.78, "resistivity_times_mean_free_path_1e-16_ohm_m2": 36.4, "lowest_plasma_frequency_eV": 1.32, "highest_plasma_frequency_eV": 2.48, "resistivity_times_mean_free_path_along_best_axis_1e-16_ohm_m2": 28.5, "resistivity_times_mean_free_path_along_worst_axis_1e-16_ohm_m2": 82.0}, "structure": {"cell": {"a": 3.192, "c": 6.336}, "sites": [["Ru", "2g", 0, 0, 0.2335], ["Nb", "1c", 0.5, 0.5, 0], ["In", "1d", 0.5, 0.5, 0.5]], "relaxed_in": "r²SCAN", "starting_structure": "a calculated one from the Open Quantum Materials Database"}, "ground_state": {"method": "r²SCAN", "program": "dft", "energy_above_hull_meV_per_atom": 38, "magnetic_order": "none"}, "notes_on_the_results": {"notes": ["The plasma frequency is 2.48 eV in the ab plane and 1.32 along c, with a root mean square of 2.16. On their own k-mesh, these sums have 0.37 states per eV and atom at the Fermi level.", "The resistivity times λ is 28.5 × 10⁻¹⁶ Ω m² in the ab plane and 82.0 along c, with a harmonic mean of 36.4.", "The remaining notes are on the crystal's structure and ground state.", "The crystal lies 38 meV per atom above another structure of this formula, one from the Materials Project in space group Fm-3m."]}, "run_times": {"this_property": ["r²SCAN single point with band energies, 6 runs (4 atoms, 648 k-points): from 7 s (bands at 126 k-points) to 19 s (bands at 720 k-points) on 4 vCPUs (Intel Xeon), summing to 76 s.", "r²SCAN single point with band energies (4 atoms, 648 k-points, bands at 1,800 k-points): 14 s on 16 vCPUs (Intel Xeon).", "BoltzTraP2, band interpolation and Boltzmann transport, 4 runs (4 atoms, 5 bands): from 5 s (126 irreducible k-points) to 22 s (1,800 irreducible k-points) on 4 vCPUs (AMD EPYC), summing to 40 s.", "Together these used 11 vCPU-minutes."]}}